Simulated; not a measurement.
{"material": "amorphous Sb₅₉Se₃₁Te₁₀", "family": "selector and phase-change alloys", "design": {"base": "Sb", "second": "Se", "second_percent": 31, "third": "Te", "third_percent": 10, "fourth": null, "fourth_percent": 0}, "nominal_atomic_percent": {"Sb": 59.0, "Se": 31.0, "Te": 10.0}, "method": "One cell of this glass, which learned potentials quenched from the melt and DFT then relaxed. One cell's values scatter about the glass's. The melts were cooled under a load, which was chosen to bring six trial glasses near their measured densities. So fast a quench leaves more disorder than a real glass has, and the composition may really crystallise or unmix. VASP then calculated the cells in r²SCAN+rVV10 at one k-point, without spin. A cell counts as relaxed if no force is over 0.15 eV/Å. A learned potential proposes how the ions follow a strain or a field, and directions in which it slides are pinned. That can leave one cell's modulus a fifth too high. The moduli are Voigt's averages, an upper bound. Neighbours are counted within 0.4 Å of the sum of their covalent radii but not across four-membered rings, and their means are over the atoms. The mean bond length averages each kind of bond's median. The formation energy is from the elements' crystals and molecules, whose runs had their own cutoff and k-meshes, with no correction. The electrons' responses are plain r²SCAN's. The spectrum is of independent electrons on a finer mesh, with the empty bands raised by HSE06's shift. Tauc's line is fitted where α is 100,000 to 400,000 per cm. The index is at 1550 nm, from that spectrum alone. The index leaves out the defects' absorption, below the Tauc gap or under 0.25 eV in r²SCAN. A nearly gapless cell's index can be a fifth from the others'.", "check_against_measurements": {"summary": "Against measurements on chalcogenide films and glasses, this method's mean error, and its root-mean-square error in a change, were: density 3% low and 4% (32 cases, and 1 with no value); Young's modulus 14% low and 20% (32 cases); index 7% high and 11% (18 cases); dielectric constant κ 4% high and 24% (8 cases, and 2 with no value); Tauc gap 22% low and 29% (27 cases). Over amorphous materials of all sorts, they were 1% high and 2% for 50 bond lengths, and 1% high and 13% for 53 coordination numbers. Between like materials the Tauc gap did no better than predicting no change. There were too few cases to judge dielectric constant κ. No formation energy or thermal conductivity was compared.", "properties": {"density": {"bar": "met", "least_change_taken_as_resolved": "10%"}, "Young's modulus": {"bar": "missed, with an error in a change of 20%, against a bar of 13% and 44% for predicting no change", "least_change_taken_as_resolved": "22%"}, "refractive index": {"bar": "missed, with an error in a change of 11%, against a bar of 3.5% and 22% for predicting no change", "least_change_taken_as_resolved": "13%"}, "mean bond length": {"bar": "missed, with an error in a change of 2.7% among films, against a bar of 2% and 22% for predicting no change", "least_change_taken_as_resolved": "4%"}, "mean coordination number": {"bar": "missed, with an error in a change of 13% (15% among films), against a bar of 10% and 69% for predicting no change", "least_change_taken_as_resolved": "17%"}}, "failed": {"Tauc gap, between like materials": "an error in a change of 29%, against a bar of 9% and 24% for predicting no change"}}, "atoms_in_the_cell": {"Sb": 58, "Se": 31, "Te": 10}, "density_g_per_cm3": 5.681, "youngs_modulus_gpa": 20.891, "mean_coordination": 2.747, "mean_bond_length_angstrom": 2.781, "formation_energy_ev_per_atom": -0.035, "bulk_modulus_gpa": 18.389, "shear_modulus_gpa": 7.97, "failures": [], "structure_from_the_learned_potential": {"cubic_cell_side_angstrom": 14.37, "positions_angstrom": {"Sb": [[2.97, 3.103, 8.654], [8.447, 3.386, 0.125], [6.321, 5.437, 10.087], [6.351, 3.349, 4.945], [10.87, 1.883, 0.236], [0.163, 2.314, 1.629], [3.426, 5.062, 3.376], [4.984, 12.391, 12.928], [1.778, 11.663, 0.959], [3.262, 0.812, 2.467], [9.091, 4.283, 5.911], [13.952, 5.679, 11.395], [7.519, 8.665, 7.806], [11.228, 10.31, 8.211], [9.689, 9.291, 0.064], [4.209, 0.252, 9.758], [12.624, 13.49, 9.348], [13.758, 0.762, 3.971], [7.58, 0.781, 5.406], [3.387, 2.473, 4.784], [11.244, 4.799, 8.556], [9.96, 13.844, 1.518], [12.007, 3.501, 2.279], [12.269, 6.944, 2.916], [1.206, 5.321, 7.728], [13.976, 10.107, 4.773], [13.116, 11.215, 0.399], [3.763, 7.91, 13.213], [5.762, 2.101, 1.846], [1.077, 7.238, 14.092], [4.881, 7.821, 8.978], [2.187, 6.621, 10.321], [8.575, 3.335, 11.597], [9.068, 6.241, 0.838], [5.175, 8.94, 1.287], [10.142, 8.653, 6.087], [4.419, 12.901, 3.904], [9.611, 11.053, 4.539], [11.508, 9.703, 2.259], [14.214, 9.477, 12.608], [1.56, 13.078, 6.972], [6.323, 9.12, 11.543], [1.101, 8.988, 2.005], [2.867, 10.507, 9.688], [4.349, 6.395, 6.466], [0.601, 3.397, 5.379], [5.269, 5.433, 13.891], [10.677, 12.099, 13.378], [1.654, 8.689, 6.428], [9.823, 0.632, 11.947], [5.505, 4.004, 7.609], [5.782, 10.015, 4.596], [8.206, 13.638, 9.938], [0.259, 1.327, 11.983], [9.956, 7.407, 10.859], [7.086, 14.061, 2.797], [5.779, 1.887, 13.315], [11.786, 1.633, 5.966]], "Se": [[3.305, 8.344, 3.139], [13.021, 11.661, 6.686], [12.06, 1.363, 10.695], [6.854, 10.576, 13.598], [2.281, 10.767, 12.555], [13.846, 3.995, 9.296], [7.827, 10.071, 2.91], [9.715, 6.415, 3.382], [0.907, 5.529, 3.758], [14.031, 0.308, 14.277], [3.518, 0.641, 12.4], [6.485, 7.413, 5.284], [9.591, 2.203, 4.283], [3.542, 4.335, 10.92], [8.46, 6.188, 8.557], [10.865, 4.653, 11.299], [11.951, 13.35, 3.079], [12.282, 4.203, 5.839], [4.411, 11.683, 1.35], [11.504, 8.222, 12.918], [0.715, 9.006, 8.858], [3.42, 10.56, 6.871], [0.301, 3.666, 12.986], [9.569, 2.746, 8.03], [6.625, 1.359, 9.485], [1.577, 12.819, 9.601], [7.451, 6.91, 12.416], [12.594, 7.814, 5.595], [6.361, 6.317, 1.736], [7.122, 14.0, 13.324], [12.201, 11.678, 11.154]], "Te": [[3.033, 4.143, 0.745], [12.307, 7.749, 9.267], [8.756, 10.085, 10.168], [12.007, 5.531, 0.266], [0.138, 1.177, 7.587], [5.459, 11.973, 10.008], [10.133, 13.399, 7.803], [1.408, 12.361, 3.803], [7.329, 11.501, 6.463], [4.215, 14.204, 6.643]]}}, "structure_relaxed_by_dft": {"cubic_cell_side_angstrom": 14.663, "positions_angstrom": {"Sb": [[3.346, 3.135, 8.392], [8.637, 3.538, 0.268], [6.431, 5.663, 10.173], [6.214, 3.478, 4.647], [11.0, 1.943, 0.377], [0.071, 2.127, 1.508], [3.313, 5.182, 3.537], [5.1, 12.369, 13.475], [2.061, 12.04, 0.962], [3.377, 0.717, 2.657], [9.279, 5.038, 6.856], [14.613, 5.736, 11.566], [7.596, 9.295, 7.945], [11.481, 10.265, 8.488], [10.216, 9.725, 14.219], [4.246, 0.027, 10.206], [12.691, 13.964, 9.458], [13.76, 0.637, 3.864], [7.804, 1.195, 5.417], [3.497, 2.542, 4.882], [11.56, 4.503, 8.53], [9.927, 14.168, 1.544], [12.384, 3.585, 2.303], [12.544, 7.364, 2.752], [1.362, 5.173, 7.774], [14.206, 10.384, 4.97], [13.583, 11.444, 0.433], [3.675, 7.826, 13.309], [5.911, 1.823, 1.856], [1.08, 7.575, 14.559], [5.003, 8.093, 9.116], [2.763, 6.386, 10.851], [8.753, 3.497, 11.984], [9.639, 6.266, 0.592], [5.162, 8.865, 1.5], [10.194, 8.852, 6.296], [4.273, 13.159, 4.311], [9.594, 11.461, 5.101], [11.642, 10.077, 2.039], [14.449, 9.689, 12.938], [1.49, 13.463, 7.272], [6.532, 9.281, 11.878], [1.169, 9.44, 2.06], [2.706, 10.602, 9.713], [4.583, 6.893, 6.462], [0.468, 3.529, 5.555], [5.066, 5.418, 14.204], [11.313, 12.46, 13.589], [1.638, 8.868, 6.436], [9.912, 0.761, 12.265], [5.737, 4.42, 7.378], [6.077, 9.944, 4.072], [8.258, 13.964, 10.343], [0.094, 1.478, 12.018], [10.26, 7.364, 11.082], [7.334, 14.274, 3.014], [6.046, 1.639, 13.592], [11.674, 1.754, 5.617]], "Se": [[3.202, 8.491, 3.33], [13.251, 11.67, 7.084], [12.276, 1.546, 10.828], [7.042, 10.469, 14.088], [2.768, 11.185, 13.131], [14.616, 3.98, 9.632], [8.375, 10.422, 3.022], [10.06, 6.572, 3.153], [0.836, 5.755, 4.055], [14.221, 0.323, 14.291], [3.836, 0.346, 12.936], [6.833, 7.673, 5.328], [9.644, 2.683, 4.261], [3.594, 3.916, 10.943], [8.577, 6.587, 8.914], [11.022, 4.723, 11.505], [11.979, 13.558, 3.124], [12.578, 4.236, 5.849], [4.632, 12.006, 1.545], [12.116, 8.396, 13.02], [0.715, 8.894, 8.821], [3.378, 10.757, 7.161], [0.294, 3.742, 13.239], [9.547, 2.825, 8.2], [6.579, 1.268, 9.865], [1.505, 12.985, 9.867], [7.41, 6.862, 12.425], [12.648, 8.114, 5.411], [6.262, 6.448, 1.597], [7.693, 14.311, 13.708], [12.564, 12.034, 11.371]], "Te": [[2.927, 4.136, 0.957], [12.472, 7.637, 9.306], [8.894, 10.208, 10.448], [12.359, 5.527, 0.189], [14.646, 1.188, 7.723], [5.394, 12.073, 10.292], [10.157, 13.754, 8.176], [1.452, 12.68, 4.032], [7.217, 11.858, 6.638], [4.142, 14.522, 6.945]]}}, "run_times": ["melt and quench on a learned NEP in LAMMPS, and an anneal on PET-MAD-S 1.6, 6 runs (99 to 101 atoms): 708 to 2,046 s each on 4 vCPUs (AMD EPYC, Intel Xeon).", "r²SCAN+rVV10 relaxation in VASP, 5 runs (99 to 101 atoms): 560 to 2,077 s each on 16 vCPUs (AMD EPYC, Intel Xeon).", "r²SCAN response to a field in VASP, 2 runs (99 to 101 atoms): 3,044 to 4,715 s each on 16 vCPUs (AMD EPYC).", "r²SCAN+rVV10 force constants in VASP, 2 runs (99 to 101 atoms): 455 to 842 s each on 16 vCPUs (AMD EPYC).", "r²SCAN+rVV10 elastic constants in VASP, 5 runs (99 to 101 atoms): 750 to 6,398 s each on 16 vCPUs (AMD EPYC, Intel Xeon).", "HSE06 levels in VASP, 3 runs (99 to 101 atoms): 186 to 240 s each on 16 vCPUs (AMD EPYC).", "r²SCAN optical spectrum in VASP, 3 runs (99 to 101 atoms): 421 to 723 s each on 16 vCPUs (AMD EPYC, Intel Xeon).", "r²SCAN response to a field in VASP, with no result: 8,830 s on 16 vCPUs (AMD EPYC)."]}